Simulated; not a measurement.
{"formula": "YAuAl2", "space_group": "Cmcm", "property": "Bader charges", "method": {"name": "r²SCAN, with Bader's analysis of the density", "program": "our DFT code", "known_error": "In our tests on over 100 crystals, our DFT code's and VASP's mean charges of an element differed by 0.01 e in the median, and by about 0.3 e at most, in perchlorates, where our DFT code's match a calculation with all the electrons."}, "notes": ["A Bader charge is not an oxidation state: in a salt it's usually smaller, and in an alloy it also counts how the atoms share the space.", "Our own script averages the atoms' charges, and gives any maximum of the density on a bond between two like atoms of a non-metal or metalloid to those atoms.", "Electrons between the atoms, as in an electride, count as an atom's unless the density has a maximum there.", "The values leave out spin–orbit coupling."], "values": {"mean_charges_e": {"Y": 1.6, "Au": -3.1, "Al": 0.75}, "mean_basin_volumes_Å3": {"Y": 15.8, "Au": 33.5, "Al": 13.9}}, "structure": {"cell": {"a": 4.412, "b": 10.305, "c": 6.796}, "sites": [["Y", "4c", 0, 0.0777, 0.25], ["Au", "4c", 0, 0.7907, 0.25], ["Al", "8f", 0, 0.3707, 0.0529]], "relaxed_in": "r²SCAN", "starting_structure": "a calculated one from the Alexandria database"}, "ground_state": {"method": "r²SCAN", "program": "our DFT code", "energy_above_hull_meV_per_atom": 16, "magnetic_order": "none"}, "run_times": {"this_property": ["Our DFT code, r²SCAN single point with Bader charges (8 atoms, 576 k-points): 25 s on 4 vCPUs (AMD EPYC)."]}}